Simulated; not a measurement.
{"material": "amorphous C₇₂H₂₈ at 2.498 g/cm³", "family": "covalent amorphous films", "design": {"base": "C", "second": "H", "second_percent": 28, "third": null, "third_percent": 0, "fourth": null, "fourth_percent": 0, "packing": 88}, "nominal_atomic_percent": {"C": 72.0, "H": 28.0}, "method": "One cell of this glass, which learned potentials quenched from the melt and DFT then relaxed. One cell's values scatter about the glass's. Springs hindered gas molecules from forming while it was hot, and where there is Si they also hinder any O from bonding to C or H. The density is an input. So fast a quench leaves far more dangling bonds than a real film has, and the composition may really crystallise or unmix. VASP then calculated the cells in r²SCAN+rVV10 at one k-point, without spin. A cell counts as relaxed if no force is over 0.15 eV/Å. A learned potential proposes how the ions follow a strain or a field, and directions in which it slides are pinned. That can leave one cell's modulus a fifth too high. The moduli are Voigt's averages, an upper bound. Neighbours are counted within 0.4 Å of the sum of their covalent radii but not across four-membered rings, and their means are over the atoms other than hydrogen. The mean bond length averages each kind of bond's median, and leaves out bonds to hydrogen. The formation energy is from the elements' crystals and molecules, whose runs had their own cutoff and k-meshes, with no correction. The electrons' responses are plain r²SCAN's. The spectrum is of independent electrons on a finer mesh, with the empty bands raised by HSE06's shift. The index is at 633 nm, from ε∞ in a finite field, with that spectrum's dispersion. A defect's absorption can pull a cell's index below √ε∞.", "check_against_measurements": {"summary": "Against measurements on deposited films, at their measured densities, this method's mean error, and its root-mean-square error in a change, were: Young's modulus 15% high and 31% (9 cases, and 4 with no value); index 31% high and 76% (10 cases, and 7 with no value); dielectric constant κ 4% low and 23% (13 cases, and 1 with no value). Over amorphous materials of all sorts, they were 1% high and 2% for 50 bond lengths, and 1% high and 13% for 53 coordination numbers. The index did no better than predicting no change. No formation energy or thermal conductivity was compared.", "properties": {"Young's modulus": {"bar": "missed, with an error in a change of 31%, against a bar of 22% and 143% for predicting no change", "least_change_taken_as_resolved": "37%"}, "dielectric constant κ": {"bar": "missed, with an error in a change of 23%, against a bar of 15% and 40% for predicting no change", "least_change_taken_as_resolved": "27%"}, "mean bond length": {"bar": "missed, with an error in a change of 2.7% among films, against a bar of 2% and 22% for predicting no change", "least_change_taken_as_resolved": "4%"}, "mean coordination number": {"bar": "missed, with an error in a change of 13% (15% among films), against a bar of 10% and 69% for predicting no change", "least_change_taken_as_resolved": "17%"}}, "failed": {"refractive index": "an error in a change of 76%, against a bar of 3.5% and 18% for predicting no change"}}, "atoms_in_the_cell": {"C": 87, "H": 34}, "density_g_per_cm3": 2.498, "youngs_modulus_gpa": 369.044, "mean_coordination": 3.379, "mean_bond_length_angstrom": 1.464, "formation_energy_ev_per_atom": 0.3, "pressure_gpa": 19.006, "bulk_modulus_gpa": 249.965, "shear_modulus_gpa": 147.154, "failures": [], "structure_from_the_learned_potential": {"cubic_cell_side_angstrom": 8.952, "positions_angstrom": {"C": [[5.568, 4.25, 6.928], [6.091, 2.604, 5.078], [6.264, 3.926, 4.402], [0.524, 4.184, 3.32], [5.759, 3.389, 0.264], [8.379, 2.46, 4.626], [8.1, 2.402, 2.3], [0.94, 8.757, 7.141], [4.176, 6.274, 0.853], [8.788, 3.117, 5.776], [7.048, 1.518, 2.833], [6.071, 2.816, 6.626], [6.646, 5.273, 6.847], [7.094, 1.654, 4.438], [2.68, 8.491, 8.766], [7.528, 8.796, 7.744], [7.232, 2.683, 7.528], [8.724, 3.018, 3.384], [3.341, 8.88, 6.53], [6.692, 6.194, 5.896], [5.749, 0.023, 5.971], [2.057, 5.682, 2.158], [4.385, 7.672, 1.386], [6.971, 2.865, 8.89], [6.135, 8.813, 7.303], [1.939, 2.351, 7.448], [6.592, 8.282, 3.718], [6.48, 6.19, 2.48], [7.282, 8.923, 2.599], [4.033, 4.762, 3.613], [5.674, 6.275, 4.821], [5.479, 8.386, 0.655], [6.23, 7.006, 3.666], [8.208, 8.795, 5.403], [1.542, 0.014, 4.837], [6.621, 6.059, 0.08], [3.785, 3.172, 1.672], [1.585, 6.698, 3.041], [5.011, 4.302, 8.334], [2.988, 0.829, 1.613], [8.603, 6.468, 1.409], [3.079, 8.378, 1.192], [2.966, 4.117, 0.737], [0.363, 4.442, 5.745], [5.124, 8.641, 8.302], [4.495, 4.581, 5.953], [1.32, 8.749, 8.492], [1.298, 4.501, 2.202], [3.712, 8.627, 7.859], [2.513, 0.255, 3.877], [3.862, 0.202, 4.224], [6.827, 0.169, 4.946], [1.948, 8.87, 6.175], [3.104, 5.526, 1.219], [7.923, 8.819, 0.146], [7.41, 5.584, 8.043], [3.479, 4.132, 8.302], [3.579, 1.85, 1.054], [0.154, 7.095, 2.698], [8.544, 8.806, 6.76], [5.162, 5.795, 8.806], [5.316, 3.241, 1.624], [0.655, 0.397, 1.968], [0.429, 6.29, 0.176], [1.527, 3.738, 1.056], [3.528, 3.398, 3.153], [8.522, 2.682, 7.124], [0.515, 3.082, 0.382], [4.344, 0.057, 5.55], [8.789, 8.587, 2.934], [5.12, 4.861, 4.623], [2.962, 3.306, 7.287], [8.836, 5.672, 8.05], [1.521, 6.09, 4.363], [7.148, 6.776, 1.264], [8.078, 3.086, 0.97], [0.728, 4.94, 4.49], [0.209, 8.818, 4.422], [5.746, 1.882, 2.197], [0.348, 0.003, 0.544], [0.677, 5.303, 6.877], [2.235, 6.465, 5.453], [3.414, 3.556, 5.958], [1.972, 0.893, 2.618], [6.914, 8.352, 1.164], [1.779, 6.115, 6.705], [0.642, 2.714, 8.015]], "H": [[4.033, 2.61, 3.681], [2.329, 1.589, 8.125], [4.859, 6.879, 5.214], [3.206, 5.306, 4.019], [7.491, 6.91, 5.925], [6.465, 3.752, 3.369], [4.92, 6.361, 7.887], [7.883, 4.135, 1.217], [1.741, 1.909, 2.922], [5.294, 2.165, 7.038], [4.17, 1.705, 0.16], [5.121, 2.194, 4.845], [2.185, 6.661, 7.538], [8.543, 5.427, 1.74], [3.661, 2.596, 5.502], [5.649, 1.223, 1.345], [2.547, 3.878, 5.375], [4.981, 1.577, 2.869], [2.367, 7.827, 1.811], [4.035, 5.51, 6.28], [4.296, 5.342, 2.769], [5.643, 4.094, 2.185], [8.51, 6.611, 3.472], [0.071, 1.41, 1.987], [5.559, 5.747, 2.149], [1.481, 6.45, 0.21], [4.546, 7.614, 2.457], [7.161, 4.396, 4.774], [3.088, 7.09, 5.307], [1.758, 1.916, 6.478], [4.581, 0.251, 3.441], [3.168, 5.115, 7.901], [7.099, 5.352, 2.793], [2.499, 3.294, 3.443]]}}, "structure_relaxed_by_dft": {"cubic_cell_side_angstrom": 8.952, "positions_angstrom": {"C": [[5.567, 4.23, 6.928], [6.092, 2.607, 5.081], [6.272, 3.93, 4.406], [0.472, 4.229, 3.341], [5.744, 3.384, 0.262], [8.372, 2.481, 4.638], [8.18, 2.343, 2.275], [0.955, 8.76, 7.126], [4.177, 6.277, 0.83], [8.786, 3.124, 5.796], [7.055, 1.518, 2.828], [6.07, 2.803, 6.628], [6.655, 5.261, 6.847], [7.095, 1.661, 4.436], [2.69, 8.466, 8.732], [7.537, 8.82, 7.748], [7.247, 2.681, 7.535], [8.714, 3.053, 3.41], [3.357, 8.848, 6.497], [6.662, 6.205, 5.918], [5.758, 0.033, 5.956], [2.078, 5.697, 2.182], [4.397, 7.669, 1.368], [6.969, 2.886, 8.894], [6.14, 8.827, 7.286], [1.977, 2.296, 7.46], [6.607, 8.281, 3.719], [6.472, 6.192, 2.481], [7.28, 8.931, 2.591], [4.026, 4.734, 3.622], [5.668, 6.273, 4.82], [5.487, 8.373, 0.63], [6.245, 7.002, 3.674], [8.216, 8.819, 5.401], [1.549, 8.931, 4.812], [6.615, 6.053, 0.077], [3.77, 3.165, 1.676], [1.557, 6.712, 3.071], [5.0, 4.304, 8.326], [2.99, 0.809, 1.597], [8.602, 6.488, 1.422], [3.095, 8.371, 1.155], [2.965, 4.118, 0.761], [0.35, 4.452, 5.773], [5.132, 8.632, 8.274], [4.496, 4.581, 5.959], [1.342, 8.756, 8.472], [1.299, 4.534, 2.232], [3.728, 8.592, 7.818], [2.521, 0.122, 3.832], [3.881, 0.156, 4.193], [6.837, 0.179, 4.943], [1.963, 8.832, 6.149], [3.108, 5.54, 1.228], [7.918, 8.811, 0.14], [7.412, 5.585, 8.049], [3.46, 4.147, 8.313], [3.573, 1.843, 1.052], [0.15, 7.116, 2.71], [8.555, 8.827, 6.75], [5.163, 5.792, 8.778], [5.307, 3.248, 1.63], [0.715, 0.272, 1.921], [0.433, 6.327, 0.184], [1.529, 3.752, 1.093], [3.497, 3.37, 3.161], [8.539, 2.686, 7.138], [0.521, 3.135, 0.381], [4.364, 0.048, 5.516], [8.787, 8.619, 2.926], [5.122, 4.855, 4.623], [2.928, 3.332, 7.293], [8.843, 5.691, 8.066], [1.488, 6.109, 4.389], [7.143, 6.777, 1.268], [8.073, 3.126, 0.969], [0.678, 4.97, 4.521], [0.214, 8.858, 4.399], [5.743, 1.897, 2.21], [0.372, 0.014, 0.558], [0.674, 5.322, 6.895], [2.26, 6.433, 5.451], [3.381, 3.587, 5.961], [1.972, 0.815, 2.597], [6.917, 8.351, 1.153], [1.785, 6.113, 6.707], [0.673, 2.696, 8.037]], "H": [[3.963, 2.554, 3.691], [2.42, 1.538, 8.101], [4.839, 6.886, 5.179], [3.209, 5.273, 4.043], [7.444, 6.945, 5.952], [6.456, 3.745, 3.369], [4.927, 6.345, 7.849], [7.858, 4.15, 1.276], [1.693, 1.809, 2.959], [5.298, 2.141, 7.035], [4.181, 1.703, 0.164], [5.113, 2.211, 4.843], [2.188, 6.666, 7.542], [8.563, 5.44, 1.742], [3.594, 2.61, 5.518], [5.626, 1.217, 1.37], [2.519, 3.935, 5.377], [4.995, 1.607, 2.915], [2.368, 7.813, 1.741], [4.064, 5.519, 6.305], [4.281, 5.305, 2.762], [5.602, 4.117, 2.189], [8.482, 6.65, 3.484], [0.022, 1.591, 1.995], [5.536, 5.771, 2.156], [1.489, 6.49, 0.227], [4.564, 7.618, 2.442], [7.172, 4.401, 4.765], [3.122, 7.046, 5.297], [1.779, 1.895, 6.479], [4.593, 0.227, 3.4], [3.17, 5.144, 7.935], [7.079, 5.34, 2.791], [2.459, 3.279, 3.437]]}}, "run_times": ["melt and quenches on learned NEPs in LAMMPS, and an anneal on PET-MAD-S 1.6, 6 runs (121 to 122 atoms): 4,918 to 9,835 s each on 4 vCPUs (AMD EPYC, Intel Xeon).", "r²SCAN+rVV10 relaxation in VASP, 5 runs (121 to 122 atoms): 278 to 601 s each on 16 vCPUs (AMD EPYC, Intel Xeon).", "a step, with no result, 3 runs: 59 to 3,727 s each on 16 vCPUs (AMD EPYC, Intel Xeon).", "r²SCAN+rVV10 elastic constants in VASP, 4 runs (121 to 122 atoms): 488 to 860 s each on 16 vCPUs (AMD EPYC, Intel Xeon).", "HSE06 levels in VASP, 3 runs (121 to 122 atoms): 72 to 99 s each on 16 vCPUs (AMD EPYC, Intel Xeon).", "r²SCAN optical spectrum in VASP, 3 runs (121 to 122 atoms): 285 to 387 s each on 16 vCPUs (AMD EPYC, Intel Xeon).", "r²SCAN+rVV10 elastic constants in VASP, with no result: 375 s on 16 vCPUs (AMD EPYC)."]}